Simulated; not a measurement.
{"formula": "Zr3CoNiAuAl3", "space_group": "P-6", "property": "plasma frequency and Fermi velocity", "method": {"name": "r²SCAN", "program": "The DFT code and BoltzTraP2 26.3.1", "known_error": "In our tests on 28 metals, its plasma frequencies missed the measured ones by 13% in the median and were mostly too high, most of all in the magnets Fe and FeSn, at 1.7 and 2.6 times the measured."}, "notes": ["BoltzTraP2 interpolated the bands from 1429 irreducible k-points. The sums over the Fermi surface are at 300 K, without spin–orbit coupling. The plasma frequency is Drude's, unscreened. All electrons are taken to have one mean free path λ, which isn't calculated. Correlations that make electrons heavier are left out.", "These are the figures of the magnetic order that is given, and can change much with that order."], "caution": "Some of these results are doubtful; see the notes after them.", "structure": {"cell": {"a": 7.06, "c": 3.475}, "sites": [["Zr", "3j", 0.3059, 0.0554, 0], ["Co", "1b", 0, 0, 0.5], ["Ni", "1c", "1/3", "2/3", 0], ["Au", "1f", "2/3", "1/3", 0.5], ["Al", "3k", 0.0866, 0.6629, 0.5]], "relaxed_in": "r²SCAN", "starting_structure": "a calculated one from the Open Quantum Materials Database"}, "values": {"plasma_frequency_eV": 2.33, "rms_fermi_velocity_1e5_m_per_s": 3.26, "resistivity_times_mean_free_path_1e-16_ohm_m2": 31.4, "lowest_plasma_frequency_eV": 0.72, "highest_plasma_frequency_eV": 3.91, "resistivity_times_mean_free_path_along_best_axis_1e-16_ohm_m2": 11.4, "resistivity_times_mean_free_path_along_worst_axis_1e-16_ohm_m2": 264}, "ground_state": {"method": "r²SCAN", "program": "dft", "energy_above_hull_meV_per_atom": 0, "magnetic_order": "antiferromagnetic", "kind_of_order_is_decided_in_this_method": false}, "notes_on_the_results": {"notes": ["The plasma frequency is 0.72 eV in the ab plane and 3.91 along c, with a root mean square of 2.33. On their own k-mesh, these sums have 0.33 states per eV and atom at the Fermi level.", "The resistivity times λ is 264 × 10⁻¹⁶ Ω m² in the ab plane and 11.4 along c, with a harmonic mean of 31.4.", "Its free electrons move almost only along one direction. Such a metal often opens a gap by a Peierls distortion, which needs a larger cell or less symmetry than the relaxation allows.", "The remaining notes are on the crystal's structure and ground state.", "The magnetic order is undecided, since the lowest states are too close to rank with confidence. DFT often gives a metal weak moments that the real one lacks, so this one's may not be real."]}, "run_times": {"this_property": ["r²SCAN single point with band energies, 10 runs (18 atoms, 512 k-points, spin-polarised): from 2.8 min (bands at 72 k-points) to 5.3 min (bands at 476 k-points) on 16 vCPUs (AMD EPYC), summing to 42 min.", "BoltzTraP2, band interpolation and Boltzmann transport, 4 runs (18 atoms, 16 bands): from 4 s (72 irreducible k-points) to 13 s (1,429 irreducible k-points) on 4 vCPUs, summing to 26 s.", "Together these used 11 vCPU-hours."]}}